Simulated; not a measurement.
{"formula": "Li2SrGeS4", "space_group": "I-42m", "property": "point defect", "of": {"defect": "interstitial H"}, "method": {"name": "r²SCAN supercell at one k-point, searched from several starting structures in PBEsol, corrected for its size, and set against HSE06's band edges", "program": "VASP 6.6.1, with our DFT code for the band edges and the permittivity, and pydefect 0.10.1 for the correction", "known_error": "Hydrogen's levels were 0.07 eV from measured ones on average in eight semiconductors, though in wide gaps it came out deep where a shallow state is also seen; formation energies were 0.5 eV off for Schottky and Frenkel pairs, nearly all in halides, and a like calculation of neutral oxygen vacancies was 0.8 eV off."}, "notes": ["Charges from +1 to −1 were calculated, in a supercell of 48 atoms whose images lie 10.2 Å apart. There, at one mean-value k-point, away from Γ, VASP relaxed ten defect structures with PBEsol, and then, with r²SCAN, the best at each charge that the defect held. A relaxation stops, often at its first step in the second functional, once it is predicted to gain under 4 meV more in the first or 8 meV in the second, and that gain is counted. One that runs out of steps may have up to 50 meV left. The size correction (after Kumagai and Oba) uses a static permittivity of 8.7 to 9.9 by axis.", "H₂ is taken as no richer than at 1000 K and 1 bar, and all else is at 0 K. Steam and hydrogen's other gaseous compounds are counted only as solids at 0 K, so in a crystal that hydrogen reduces easily the true formation energy is higher.", "Only its likeliest places were calculated, so a lower one may have been missed. Only the nearest neighbours are listed, so longer bonds may be left out. HSE06 often makes so wide a gap too narrow, by a few tenths of an eV or, in the widest, by over 2 eV, so levels may lie further from one edge or both than is given, and one just inside the true gap may be missed. The edges' error also passes into the formation energies of charged states, and of those with a shallow or localised carrier.", "The remaining notes are on the crystal's structure and ground state.", "The gap in r²SCAN is typically 20 to 30% too narrow, by our tests."], "caution": "Some of these results are doubtful; see the notes after them.", "values": {"host_band_gap_eV": 3.25, "stable_charges": [1, -1], "transition_levels": [{"charges": "+1/-1", "above_valence_band_eV": 2.15, "below_conduction_band_eV": 1.09}], "formation_energy_with_fermi_level_at_valence_band_top_eV": {"+1": 0.14, "-1": 4.44}, "formation_energy_with_fermi_level_in_mid_gap_eV": 1.76, "growth_for_these_energies": {"favours_the_defect": "most", "chemical_potentials_from_elements_at_0_K_eV": {"H": -0.71}, "in_equilibrium_with": ["H₂ gas at 1000 K and 1 bar"]}}, "structure": {"cell": {"a": 6.56, "c": 7.822}, "sites": [["Li", "4d", 0, 0.5, 0.25], ["Sr", "2a", 0, 0, 0], ["Ge", "2b", 0, 0, 0.5], ["S", "8i", 0.1959, 0.1959, 0.3379]], "relaxed_in": "r²SCAN", "starting_structure": "a measured one from the Crystallography Open Database"}, "ground_state": {"method": "r²SCAN", "program": "our DFT code", "energy_above_hull_meV_per_atom": 0, "magnetic_order": "none"}, "notes_on_the_results": {"notes": ["Aligned by the mean electrostatic potential, HSE06's valence-band top lies 0.44 eV below r²SCAN's, and its conduction-band bottom 0.23 eV above r²SCAN's, whose gap is 2.58 eV with the supercell's settings. Unless it is said below, a deep level stays put while those edges move, so its depth changes by that edge's shift.", "The level (+1/−1) takes more than one electron at once (negative U), and there the charge 0 lies 0.25 eV higher with its electron self-trapped (and its self-interaction taken out).", "At a charge of +1, it has 1 S at 1.33 Å. At a charge of −1, it has 2 Li at 1.74 Å and 1 Sr at 2.33 Å.", "The following capture's numbers are only for information, and aren't settled, since one of its two states is never stable. At a charge of 0 the defect can capture a hole from the valence-band top, which frees 2.41 eV. The atoms then move, by 3.8 amu^½ Å in mass-weighted distance, and give 1.07 eV to phonons, so the emission peaks at 1.34 eV. Of that relaxation, 0.21 eV is the correction for the cell's size, mostly for the ions' polarisation beyond it. The motion and its forces are only those within the cell. By the forces that set off that motion, the phonons' mean energy is 36 meV, and so the Huang–Rhys factor is 30. That makes the band 0.46 eV wide at half its height in the cold, and 0.60 eV at 300 K. The two states' parabolas cross 0.42 eV up, which is the classical barrier to capture without light. Any error in HSE06's gap passes into these energies. This capture is at the level (+1/0), 2.41 eV above the valence-band top and 0.84 eV below the conduction-band bottom. That isn't among the levels above, since the state at a charge of 0 misses being stable by 0.25 eV where it comes nearest. In that state the electron traps itself. 36% of its orbital is on one Ge, with 51% in all on four S nearby. The Ge's 4 bonds to S, of 2.18 to 2.32 Å, lengthen by between 0.07 and 0.34 Å.", "With the Fermi level at the valence-band top, the formation energy is 2.54 eV at a charge of 0. By these runs that charge is never stable."]}, "run_times": {"this_property": ["Our DFT code, r²SCAN single point (8 atoms, 75 k-points): 6 s on 4 vCPUs (Intel Xeon).", "Our DFT code, HSE06 single point with band energies (8 atoms, 75 k-points, bands at 3 k-points): 24 s on 16 vCPUs (AMD EPYC).", "Our DFT code, r²SCAN single point with band energies (8 atoms, 5×5×5 k-mesh, bands at 4 k-points): 5 s on 4 vCPUs (Intel Xeon).", "Our DFT code, r²SCAN DFPT Γ-point phonons, permittivity and Born charges with their ground state (8 atoms, 5×5×5 k-mesh, further k-points of its own for the field's response): 18 s on 16 vCPUs (AMD EPYC).", "pydefect, finite-size charge corrections, 14 runs: 1 to 3 s each on 4 vCPUs (AMD EPYC), summing to 27 s.", "Its runs, timed or not, include those on the perfect crystal, and any on an element, but not those behind its hull of competing phases."]}}